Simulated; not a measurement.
{"formula": "ZnNbF6", "space_group": "P-1", "property": "refractive index and optical absorption", "method": {"name": "r²SCAN by independent particles, moved to HSE06's gap, without excitons, local fields, phonons or spin–orbit coupling", "program": "dft", "known_error": "We have no test on magnets, and in our tests on 54 other crystals with direct gaps over 1.2 eV, it missed the refractive index measured below the gap by 3% on average."}, "notes": ["The onsets share the error of HSE06's gap. In our one test on a magnet of a 4d or 5d metal HSE06's gap was about 2 eV wider than the measured one, and in 44 magnetic insulators of 3d metals it missed by 0.7 eV on average.", "Coordinates of k are in the reciprocal axes of the conventional cell.", "The remaining notes are on the crystal's structure and ground state.", "r²SCAN can choose the wrong magnetic order, or give one to a crystal that really has none."], "caution": "Some of these results are doubtful; see the notes after them.", "values": {"refractive_index_at_long_wavelengths": 1.55, "electronic_permittivity": 2.4, "refractive_index_at_589_nm": 1.59, "refractive_index_at_589_nm_by_polarisation": {"at 36° from b": 1.57, "at 25° from c": 1.59, "at 21° from a": 1.61}, "birefringence_at_long_wavelengths": 0.018, "birefringence_at_589_nm": 0.04, "abbe_number": null, "onset_of_direct_absorption_at_1_per_μm_eV": 2.34, "onset_above_band_gap_eV": 0.15, "onset_of_direct_absorption_at_10_per_μm_eV": 7.78, "direct_absorption_at_589_nm_per_μm": 0, "efficiency_of_an_ideal_solar_cell_0.5_μm_thick_by_direct_absorption_percent": 6.1}, "structure": {"cell": {"a": 5.103, "b": 5.169, "c": 5.459, "alpha": 63.91, "beta": 64.58, "gamma": 61.88}, "sites": [["Zn", "1a", 0, 0, 0], ["Nb", "1h", 0.5, 0.5, 0.5], ["F", "2i", 0.1434, 0.3682, 0.7448], ["F", "2i", 0.2515, 0.8767, 0.2556], ["F", "2i", 0.363, 0.7434, 0.7594]], "relaxed_in": "r²SCAN", "starting_structure": "a calculated one from the Alexandria database"}, "ground_state": {"method": "r²SCAN", "program": "dft", "energy_above_hull_meV_per_atom": 20, "magnetic_order": "ferromagnetic", "kind_of_order_is_decided_in_this_method": false}, "notes_on_the_results": {"notes": ["Every transition is moved up by 1.55 eV, which makes the least direct gap 2.23 eV, as in HSE06. The band gap in HSE06 is 2.19 eV, and without phonons nothing is absorbed between the two.", "The transition across r²SCAN's least direct gap, at the zone-boundary point k = (0.5, 0.5, 0), is forbidden or nearly so: its Kane energy 2|p|²/m is under 0.01 eV. No transition at that point up to 3.0 eV higher has a mean Kane energy of 1 eV.", "The polarisations' onsets lie close together: their spread, from where one reaches 1 per μm to where all do, is 0.08 eV.", "Up to 9 eV, the mean ε₂, smoothed by 0.1 eV, has peaks of 0.35 at 2.5 eV, 0.11 at 5.1 eV and 2.9 at 8.6 eV.", "The mean index doesn't rise from 656 nm to 486, where it is 1.57 and 1.45, so it has no Abbe number.", "Sunlight (AM1.5G) offers 10.9 mA/cm² above the band gap of 2.19 eV, of which a film 500 nm thick on a mirror, with no reflection at its front, absorbs 3.6. With only the radiative loss of a perfect absorber with that gap, a film's efficiency would be 6.1%. That is as uncertain as the absorption near the edge.", "The shift exceeds the gap that it corrects, so the strength of the absorption near the edge is uncertain. Where that absorption is strong, the index is uncertain too, even at long wavelengths. In a magnet one shift for all transitions is crude, and those within an ion's own shell, which colour many such crystals, are missing.", "The remaining notes are on the crystal's structure and ground state.", "The crystal's relaxation began in space group R-3 with 8 atoms in the primitive cell, and didn't keep that symmetry.", "The magnetic order is undecided, since the lowest states are too close to rank with confidence.", "Without a U, the gap in r²SCAN of a compound with moments on an open d shell can be several times too narrow."]}, "run_times": {"this_property": ["HSE06 single point (8 atoms, 4×4×4 k-mesh, spin-polarised): 18 s on 16 vCPUs (AMD EPYC).", "r²SCAN single point with independent-particle optics (8 atoms, 392 k-points, 64 bands, k·p interpolation between the k-points, spin-polarised): 34 s on 16 vCPUs (AMD EPYC).", "r²SCAN single point with independent-particle optics (8 atoms, 392 k-points, 1 k-point for the optics, 16 empty bands, spin-polarised): 33 s on 16 vCPUs (AMD EPYC).", "Together these used 23 vCPU-minutes."]}}